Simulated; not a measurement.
{"formula": "TlPb2YBr8", "space_group": "P2/m", "property": "refractive index and optical absorption", "method": {"name": "r²SCAN+rVV10 by independent particles, moved to HSE06's gap, without excitons, local fields, phonons or spin–orbit coupling", "program": "dft", "known_error": "In our tests on 54 crystals with direct gaps over 1.2 eV, it missed the refractive index measured below the gap by 3% on average, while Abbe numbers were about a quarter too high, and absorption near the edge was often only half the measured."}, "notes": ["If p, d or f levels of Tl and Pb form a band edge, spin–orbit coupling mixes them, which can brighten a weak or forbidden transition, though not one that parity forbids, and can shrink the spread between polarisations.", "The onsets share the error of HSE06's gap. In our tests on ten halides of Tl or Pb, HSE06 without spin–orbit coupling missed the measured gap by 0.3 eV on average, either way.", "If this is a halide perovskite, its gap with the coupling is far too narrow: in our tests by 0.5 eV with germanium, and in static cubic cells by 1.1 to 2.1 with tin and 1.5 with lead.", "Coordinates of k are in the reciprocal axes of the conventional cell.", "The remaining notes are on the crystal's structure and ground state.", "The gap of a halide in r²SCAN+rVV10 is typically 25 to 35% too narrow, by our tests.", "With spin–orbit coupling a gap in r²SCAN+rVV10 is usually too narrow, so it needn't be nearer the real one than the gap without."], "caution": "Some of these results are doubtful; see the notes after them.", "structure": {"cell": {"a": 6.733, "b": 9.066, "c": 7.085, "beta": 90.71}, "sites": [["Tl", "1a", 0, 0, 0], ["Pb", "2l", 0.5, 0.2499, 0.5], ["Y", "1b", 0, 0.5, 0], ["Br", "2m", 0.2558, 0, 0.6234], ["Br", "2n", 0.2267, 0.5, 0.6672], ["Br", "4o", 0.2516, 0.2819, 0.1434]], "relaxed_in": "r²SCAN+rVV10", "starting_structure": "a calculated one from the Alexandria database"}, "values": {"refractive_index_at_long_wavelengths": 2.06, "electronic_permittivity": 4.25, "refractive_index_at_589_nm": 2.15, "refractive_index_at_589_nm_by_polarisation": {"at 20° from c": 2.13, "at 21° from a": 2.14, "along b": 2.18}, "birefringence_at_long_wavelengths": 0.053, "birefringence_at_589_nm": 0.055, "abbe_number": 16, "onset_of_direct_absorption_at_1_per_μm_eV": 3.94, "onset_above_band_gap_eV": 0.51, "onset_of_direct_absorption_at_10_per_μm_eV": 4.29, "direct_absorption_at_589_nm_per_μm": 0, "efficiency_of_an_ideal_solar_cell_0.5_μm_thick_by_direct_absorption_percent": 0.1}, "ground_state": {"method": "r²SCAN+rVV10", "program": "dft", "energy_above_hull_meV_per_atom": 63, "magnetic_order": "none"}, "notes_on_the_results": {"notes": ["Every transition is moved up by 0.48 eV, which makes the least direct gap 3.66 eV, as in HSE06. The band gap in HSE06 is 3.44 eV, and without phonons nothing is absorbed between the two.", "The transition across r²SCAN+rVV10's least direct gap, at the zone-boundary point k = (0.5, 0.5, 0), is weak: its Kane energy 2|p|²/m is 0.04 eV, as a mean over polarisations. The first transition at that point whose mean Kane energy is 1 eV or more lies 0.45 eV higher.", "Some polarisation reaches 1 per μm at 3.92 eV, and at 4.06 eV all of them do, a spread of 0.14 eV. The first polarisation lies at 39° from c and the last along b, 90° apart.", "Up to 11 eV, the mean ε₂, smoothed by 0.1 eV, has a peak of 7.0 at 5.9 eV.", "Spin–orbit coupling, which is left out, narrows the least direct gap by 0.47 eV, and may move the onsets by as much. A solar cell's efficiency could be far from this one."]}, "run_times": {"this_property": ["HSE06 single point with band energies (12 atoms, 24 k-points, bands at 7 k-points): 20 s on 16 vCPUs (Intel Xeon).", "r²SCAN+rVV10 single point with independent-particle optics (12 atoms, 36 k-points, 18-point k-mesh for the optics, 133 bands, k·p interpolation between the k-points): 1.8 min on 4 vCPUs (Intel Xeon).", "r²SCAN+rVV10 single point with independent-particle optics (12 atoms, 36 k-points, 1 k-point for the optics, 35 empty bands): 49 s on 4 vCPUs (Intel Xeon).", "Together these used 16 vCPU-minutes."]}}